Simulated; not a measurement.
{"formula": "CrSbS3", "space_group": "Pnma", "property": "lattice thermal conductivity", "of": {"temperature_K": 600}, "method": {"name": "the phonons' Boltzmann equation with three-phonon, four-phonon and isotope scattering but none by spins, and wave-like tunnelling between branches, on forces from r²SCAN+rVV10", "program": "The DFT code, phono3py 4.13 and FourPhonon 1.3, with our own scripts for the force constants", "known_error": "In our test of r²SCAN near 300 K on 44 crystals that are bonded in three dimensions, it lay typically 13% above single crystals' measured values and 50% above polycrystals', and one in ten was off by a factor of 2. None of those was a metal or a magnet, or held hydrogen."}, "notes": ["The crystal is taken as perfectly ordered, and any mixing of its elements on one kind of site, as in a solid solution, would usually lower the conductivity, and greatly if their masses differ widely.", "The conductivity is a mean over directions, for the perfect lattice as it is at 0 K, whether or not that survives to this temperature.", "The force constants were fitted to the forces in 70 randomly displaced supercells, with Born charges found by perturbation theory with PBEsol+U, on the crystal as relaxed in that, with a U of 2.8 eV on Cr.", "The forces are those of the ferromagnetic state that was calculated, at 0 K. Heat that the spins carry is left out, and so is their scattering of phonons. That scattering would lower the lattice's part, above all where the spins are disordered. In our test at 300 K, MnF₂, MnO and MnTe, and NiO and Fe₂O₃ with a U, came out at 0.7 to 1.4 times their measured conductivities, but Cr₂O₃ at 3.4 times.", "The strongest bonds set the cubic forces' share, which says little of a loosely held atom.", "The carriers' medians are weighted by the heat that each mode carries, and that of the free path needn't be the product of the other two. These medians follow whichever modes still carry the heat, so more scattering can raise them.", "The carriers' speed along a direction is only its part that way, and the figures that name no direction are of the mean.", "Branches are counted from the lowest at each wavevector.", "The phonons' mesh has 375 wavevectors, and a listed mode's share of the heat is that of all its equivalent wavevectors together. The modes nearest Γ also stand for the longer waves that the mesh misses, so their shares, and those of the lowest frequencies, depend on the mesh. The four-phonon rates are sampled at random, so the lifetime and share of a mode that is scattered mostly that way can be far off.", "Tunnelling between branches is in the conductivity, and is left out of the shares of the heat and of the medians.", "The grains' walls are taken to scatter every phonon. The values by axis within one grain have the bulk crystal's tunnelling.", "An element's sites are numbered in the order in which the structure lists them.", "The heat capacity and the diffusivity too are the vibrations' alone.", "Wavevectors q are in the reciprocal axes of the conventional cell.", "The values leave out spin–orbit coupling.", "The remaining notes are on the crystal's structure and ground state.", "Without a U, the gap in r²SCAN+rVV10 of a compound with moments on an open d shell can be several times too narrow.", "r²SCAN+rVV10 can choose the wrong magnetic order, or give one to a crystal that really has none."], "values": {"conductivity_W_per_m_K": 2.0, "conductivity_by_axis_W_per_m_K": {"a": 1.1, "b": 4.0, "c": 0.9}, "isotopically_pure_conductivity_W_per_m_K": 2.0, "conductivity_in_100_nm_grains_W_per_m_K": 1.7, "conductivity_by_axis_within_one_100_nm_grain_W_per_m_K": {"a": 0.88, "b": 3.4, "c": 0.7}, "frequency_below_which_heat_is_carried_in_100_nm_grains_cm-1": {"50%": 86, "90%": 189}, "percent_of_heat_by_the_lowest_three_branches_in_100_nm_grains": 29, "lattice_thermal_diffusivity_mm2_per_s": 1.0, "isochoric_heat_capacity_MJ_per_m3_K": 1.98, "heat_carriers": {"median_free_path_nm": 7.6, "median_speed_km_per_s": 2.2, "median_lifetime_ps": 4.0, "percent_of_heat_capacity_that_carries_half_the_heat": 2.4}, "heat_carriers_along_the_best_direction": {"median_speed_km_per_s": 2.0, "median_lifetime_ps": 3.1, "percent_of_heat_capacity_that_carries_half_the_heat": 2.8}, "heat_carriers_along_the_worst_direction": {"median_speed_km_per_s": 1.6, "median_lifetime_ps": 11, "percent_of_heat_capacity_that_carries_half_the_heat": 0.18}, "frequency_below_which_heat_is_carried_cm-1": {"50%": 75, "90%": 177}, "percent_of_heat_by_frequency_cm-1": {"0 to 25": 15, "25 to 50": 26, "50 to 75": 9, "75 to 100": 12, "100 to 125": 10, "125 to 150": 8, "150 to 175": 7, "175 to 200": 5, "200 to 225": 2, "225 to 250": 2, "over 250": 4}, "percent_of_heat_by_branch": {"1": 12, "2": 13, "3": 15, "4": 4, "5": 3, "6": 3, "7 to 60": 52}, "modes_that_carry_the_most_heat": [{"branch": 3, "at": "q = (0, 1/15, 0)", "equivalent_wavevectors": 2, "frequency_cm-1": 33, "speed_km_per_s": 5.3, "lifetime_ps": 30, "percent_of_heat": 4.5}, {"branch": 3, "at": "q = (0, 1/15, 1/5)", "equivalent_wavevectors": 4, "frequency_cm-1": 38, "speed_km_per_s": 4.8, "lifetime_ps": 15, "percent_of_heat": 3.0}, {"branch": 3, "at": "q = (1/5, 0, 0)", "equivalent_wavevectors": 2, "frequency_cm-1": 28, "speed_km_per_s": 3.5, "lifetime_ps": 23, "percent_of_heat": 2.0}, {"branch": 4, "at": "q = (1/5, 1/15, 1/5)", "equivalent_wavevectors": 8, "frequency_cm-1": 50, "speed_km_per_s": 3.9, "lifetime_ps": 6.5, "percent_of_heat": 1.8}, {"branch": 1, "at": "q = (1/5, 1/15, 1/5)", "equivalent_wavevectors": 8, "frequency_cm-1": 25, "speed_km_per_s": 2.2, "lifetime_ps": 18, "percent_of_heat": 1.7}, {"branch": 2, "at": "q = (0, 0, 1/5)", "equivalent_wavevectors": 2, "frequency_cm-1": 14, "speed_km_per_s": 2.6, "lifetime_ps": 52, "percent_of_heat": 1.5}, {"branch": 2, "at": "q = (0, 1/15, 1/5)", "equivalent_wavevectors": 4, "frequency_cm-1": 25, "speed_km_per_s": 3.0, "lifetime_ps": 18, "percent_of_heat": 1.5}, {"branch": 2, "at": "q = (0, 1/15, 0)", "equivalent_wavevectors": 2, "frequency_cm-1": 21, "speed_km_per_s": 3.4, "lifetime_ps": 23, "percent_of_heat": 1.4}], "heat_capacity_weighted_anharmonic_linewidth_percent_of_frequency": 3.7, "cubic_forces_at_classical_thermal_displacements_percent_of_harmonic": 24, "four_phonon_percent_of_heat_carrying_phonons_scattering": 16, "tunnelling_percent_of_conductivity": 13}, "structure": {"cell": {"a": 8.773, "b": 3.632, "c": 12.758}, "sites": [["Cr", "4c", 0.157, 0.25, 0.0451], ["Sb", "4c", 0.0262, 0.25, 0.6623], ["S", "4c", 0.1719, 0.25, 0.4884], ["S", "4c", 0.2881, 0.25, 0.2122], ["S", "4c", 0.4997, 0.25, 0.606]], "relaxed_in": "r²SCAN+rVV10", "starting_structure": "a calculated one from the Materials Project"}, "ground_state": {"method": "r²SCAN+rVV10", "program": "dft", "energy_above_hull_meV_per_atom": 0, "magnetic_order": "ferromagnetic"}, "notes_on_the_results": {"notes": ["The conductivity would be 20% higher without four-phonon scattering, and 1% higher in the relaxation-time approximation.", "Our own correction for the longest sound waves, which phono3py's mesh samples poorly, gives 10% of the conductivity.", "Tunnelling isn't calculated again for the mean values without four-phonon scattering, with one isotope of each element and in grains, but is held at 0.25 W/(m K).", "By the fitted force constants, the lowest optical mode at Γ is 48 cm⁻¹, moving the atoms mostly along b, with 57% of its kinetic energy on Sb, 28% on S (11% on S2) and 15% on Cr; and the lowest mode of the waves that double the cell, at q = (0, 0, 1/2), is 30 cm⁻¹, moving the atoms mostly along b, with 50% of its kinetic energy on Sb, 32% on S (12% on S2 and 11% on S1) and 17% on Cr. Under 40 cm⁻¹ the fit can be off by tens of cm⁻¹, and can hide a weak instability.", "A separate calculation of its harmonic spectrum, by frozen waves, found no imaginary mode at its own wavevectors."]}, "run_times": {"this_property": ["Drawing of randomly displaced supercells: 2 s on 4 vCPUs (AMD EPYC).", "r²SCAN+rVV10 single point, 74 runs (spin-polarised): from 28 s (60 atoms, 2×2×2 k-mesh) to 3.5 min (100 atoms, 2×2×2 k-mesh) on 16 vCPUs, summing to 67 min.", "PBEsol+U single point (20 atoms, 30 k-points, spin-polarised): 16 s on 4 vCPUs (AMD EPYC).", "PBEsol+U single point (20 atoms, 128 k-points, spin-polarised): 19 s on 16 vCPUs (AMD EPYC).", "PBEsol+U relaxation, 2 runs (20 atoms, spin-polarised): 14 s (96 k-points, 2 steps) and 21 s (48 k-points, 9 steps) on 16 vCPUs (AMD EPYC).", "PBEsol+U single point with band energies, 2 runs (20 atoms, 96 k-points, spin-polarised): 15 s (bands at 22 k-points) and 42 s (bands at 97 k-points) on 16 vCPUs (AMD EPYC).", "PBEsol+U DFPT permittivity and Born charges with their ground state (20 atoms, 60 k-points, 864-point k-mesh for the field's response in a reduced basis, spin-polarised): 7.2 min on 32 vCPUs (AMD EPYC).", "phono3py and FourPhonon, phonon Boltzmann transport with three-phonon scattering and randomly sampled four-phonon processes, after a fit of force constants to given forces (20 atoms, 375 three-phonon q-points): 3.7 min on 16 vCPUs (Intel Xeon).", "Together these used 23 vCPU-hours."]}}